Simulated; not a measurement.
{"formula": "LaSbS", "space_group": "P4/nmm", "property": "optical response and colour of a metal", "method": {"name": "r²SCAN+rVV10", "program": "dft", "known_error": "In our tests on 21 metals, its reflectance near 633 nm missed the measured one by 4 percentage points in the median, but by 19 to 28 in copper, TiN and AuAl₂, and in an earlier test by 38 in VN."}, "notes": ["The spectrum is that of independent particles, without local fields or spin–orbit coupling. The free electrons' damping isn't calculated, but taken as 0.1 eV. The transitions between bands are smeared by 0.1 eV, and their lifetimes, which would smooth peaks and dips, are left out.", "r²SCAN+rVV10 misplaces the f levels of La, so the transitions from or to them are unreliable.", "The lowest plasmon is taken as the first energy at which ε₁ rises through zero with an ε₂ under 2, or under 5 if that zero is sharp. The strongest peak of energy loss can lie far higher. Over 8 eV ε₁ often grazes zero, so the plasmon can be many eV wide, and another zero could have counted. Its energy hasn't been tested against measurement."], "structure": {"origin_choice": 2, "cell": {"a": 4.179, "c": 9.033}, "sites": [["La", "2c", 0.25, 0.25, 0.3067], ["Sb", "2a", 0.75, 0.25, 0], ["S", "2c", 0.25, 0.25, 0.6287]], "relaxed_in": "r²SCAN+rVV10", "starting_structure": "a calculated one from the Open Quantum Materials Database"}, "values": {"unscreened_plasma_energy_of_free_electrons_eV": 4.84, "least_unscreened_plasma_energy_over_polarisations_eV": 0.34, "polarisation_of_plasmon_and_onset": "across c", "lowest_plasmon_eV": 11.73, "interband_onset_eV": null, "reflectance_percent": {"450 nm": 29, "550 nm": 36, "633 nm": 42, "650 nm": 43}, "permittivity_at_633_nm": {"ε1": 1.6, "ε2": 5.0}, "dip_in_reflectance": {"wavelength_nm": 440, "reflectance_percent": 28}, "interband_ε2": {"0.5 eV": 0.46, "0.75 eV": 0.96, "1 eV": 7.6, "1.25 eV": 13, "1.5 eV": 6.5, "2 eV": 4.6, "3 eV": 6.4, "5 eV": 11}, "colour_CIELAB": {"L*": 67, "a*": -1, "b*": 9, "C*": 9}, "sunlight_absorbed_by_an_opaque_piece_percent": 50, "daylight_through_a_10_nm_film_percent": 49, "width_of_hyperbolic_range_eV": 0.73, "absorption_of_a_small_sphere_in_water_um2_per_um3": {"400 to 700 nm": 22, "700 to 1350 nm": 6.5}, "mean_interband_ε2_from_800_to_2500_nm": 6.1}, "ground_state": {"method": "r²SCAN+rVV10", "program": "dft", "energy_above_hull_meV_per_atom": 0, "magnetic_order": "none"}, "notes_on_the_results": {"notes": ["The DFT code found the electrons' ground state again for the spectrum, with its own PAW datasets, at the structure that an earlier build had relaxed. The spectrum's ε₁ includes, at each photon energy, the part from the empty bands above those that are summed, and from the atoms' cores where their datasets allow that.", "A reflectance is a flat surface's at normal incidence, and the colour is that of its mirror reflection in daylight. They and ε are means over polarisations. The film is free-standing, and the sunlight is AM1.5G. The sphere is far smaller than the wavelength, and a value for a range is a mean over photon energy. The dip is the lowest clear local minimum from 390 to 750 nm, and its place is only rough.", "The crystal is so anisotropic that the film is calculated from the whole tensor of ε, and not from its mean. The film's value is the daylight that passes through flat grains which are much wider than the wavelength, averaged over all their orientations, for unpolarised light that falls face on. A single crystal 10 nm thick would pass 45 to 54%, depending on its orientation. A film whose grains are far smaller than its thickness would pass 50%, by Bruggeman's effective medium. We haven't tested either model of the grains against a measured film, and grains of a size between them can give a value outside both.", "The free electrons' plasma energy is 4.84 eV (5.9 across c and 0.3 along c). The plasmon is given for light polarised across c, where the crystal conducts best. That polarisation's ε₁ first rises through zero at 2.61 eV, but with an ε₂ of 5.0 that is too damped to count as a plasmon. With such a loss a zero counts only if its width is under a fifth of its energy, and this one's width is 0.94 eV. The lowest zero that is sharp, or has little loss, is the plasmon at 11.73 eV.", "Up to 8 eV, the mean ε₂ of the transitions between bands has local peaks of 13 at 1.2 eV and 12 at 4.9 eV. For light polarised across c, the ε₂ of the transitions between bands is already over 1 at 0.3 eV, the lowest energy that is looked at, so no onset is given. But it falls under 1 higher up. Counting only energies below 5 eV, it stays there longest from 0.46 eV, and that stretch ends at 0.85 eV. A clear window, in which it stays under 1 just above the plasmon, is looked for only where the plasmon lies under 5 eV.", "At 633 nm, by axis, ε is −3.0 + 6.0i across c and 11 + 2.8i along c. Depending on the polarisation, it reflects 48% across c and 29% along c, a contrast of 19 points.", "Between 0.5 and 5 eV, a small sphere of it in water absorbs with its most prominent peak at 2.53 eV, where its cross-section for each volume is 28 μm² per μm³ and ε is −0.80 + 5.5i for the polarisation that absorbs most. By 5 eV that cross-section has risen further, to 40. The sphere's plasmon needs ε₁ near −3.5 and a small ε₂.", "From 0.3 eV, the lowest energy that is looked at, to 1.03 eV the crystal is hyperbolic: ε₁ is negative for one polarisation and positive for another, and in both larger in size than ε₂. The loss matters least at 0.74 eV, where ε is −56 + 8.6i across c and 15 + 2.3i along c. Its upper end is set by the negative ε₁, and just beyond it ε is −15 + 15i across c. The next widest such range is from 1.30 to 1.78 eV."]}, "run_times": {"this_property": ["r²SCAN+rVV10 single point with independent-particle optics (6 atoms, 384 k-points, 68 empty bands, k·p interpolation between 192 of the k-points): 24 s on 16 vCPUs (Intel Xeon)."]}}